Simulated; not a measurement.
{"formula": "Sc2S3", "space_group": "R-3c", "property": "band gap", "method": {"name": "HSE06, without phonons or spin–orbit coupling, but for the values that name the coupling", "program": "dft", "known_error": "In our tests on 150 semiconductors to which it gave 1 to 4 eV, HSE06 missed the measured gap by 0.3 eV on average, and was up to about 1 eV too narrow in ionic ones."}, "notes": ["HSE06's band edges were sought on its k-mesh, at points where the ground state's bands lie at or near their edges, and where its own levels pointed to a narrower gap. So a place that symmetry doesn't fix is usually taken from those bands, and is only rough.", "Coordinates of k are in the reciprocal axes of the conventional cell."], "caution": "The crystal's structure or ground state is in some doubt; see the notes after the results.", "values": {"band_gap_eV": 2.59, "gap_type": "indirect", "valence_top_at": "Γ", "conduction_bottom_at": "near k = (0.3, 0.31, 0.1)", "least_direct_gap_eV": 2.8, "least_direct_gap_at": "Γ", "band_gap_with_spin_orbit_eV": 2.56}, "measured": ["Measured on Sc2S3 (Fddd): band gap 2.8 eV.", "Measured on Sc2S3 (Fddd): band gap 2.78 eV."], "structure": {"cell": {"a": 6.452, "c": 17.621}, "sites": [["Sc", "12c", 0, 0, 0.1537], ["S", "18e", 0.3087, 0, 0.25]], "relaxed_in": "r²SCAN", "starting_structure": "a calculated one from the Alexandria database"}, "ground_state": {"method": "r²SCAN", "program": "dft", "energy_above_hull_meV_per_atom": 37, "band_gap_eV": 1.91, "magnetic_order": "none"}, "notes_on_the_results": {"notes": ["The gap with spin–orbit coupling is HSE06's, less the 0.03 eV that the coupling takes from the gap in r²SCAN on this structure.", "The remaining notes are on the crystal's structure and ground state.", "The crystal lies 37 meV per atom above another structure of this formula, one from the Materials Project in space group Fddd."]}, "run_times": {"this_property": ["HSE06 single point with band energies (10 atoms, 50 k-points, bands at 5 k-points): 19 s on 16 vCPUs (AMD EPYC).", "r²SCAN+SOC single point with band energies (10 atoms, 50 k-points, with a search for the band edges over many further k-points): 9 s on 16 vCPUs (AMD EPYC).", "Together these used 7.5 vCPU-minutes.", "Of these, the runs added for a study of the band edges with spin–orbit coupling (methods run: r²SCAN+SOC) used 2.4 vCPU-minutes.", "A calculation may also rest on runs that weren't added for it."]}}